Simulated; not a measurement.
{"formula": "La2Si2O7", "space_group": "C2/m", "property": "point defect", "of": {"defect": "F on O's site", "site": ["O", "4i", 0.3647, 0, 0.7146]}, "method": {"name": "r²SCAN supercell at one k-point, searched from several starting structures in PBEsol, corrected for its size, and set against HSE06's band edges", "program": "VASP 6.6.1, with our DFT code for the band edges and the permittivity, and pydefect 0.10.1 for the correction"}, "notes": ["The remaining notes are on the crystal's structure and ground state.", "The gap in r²SCAN is typically 20 to 30% too narrow, by our tests."], "caution": "Some of these results are doubtful; see the notes after them.", "values": {"host_band_gap_eV": 6.22, "stable_charges": [1, 0], "further_charges_may_be_stable": true, "transition_levels": [{"charges": "+1/0", "above_valence_band_eV": null, "below_conduction_band_eV": null}], "formation_energy_with_fermi_level_at_valence_band_top_eV": {"+1": -2.69, "0": null}, "formation_energy_with_fermi_level_in_mid_gap_eV": 0.42, "growth_for_these_energies": {"favours_the_defect": "most", "chemical_potentials_from_elements_at_0_K_eV": {"F": -5.44, "O": -4.53}, "in_equilibrium_with": ["the phases into which the crystal would decompose, in its place", "elemental Si", "solid SiO₂ from the Materials Project", "solid La₂SiO₅ from the Materials Project", "solid La₃Si₂O₈F (structure by analogy)"]}, "unpaired_electrons": {"+1": 0, "0": 1}}, "structure": {"cell": {"a": 7.269, "b": 9.497, "c": 4.771, "beta": 100.81}, "sites": [["La", "4g", 0, 0.3029, 0], ["Si", "4i", 0.2116, 0, 0.4194], ["O", "2c", 0, 0, 0.5], ["O", "4i", 0.3647, 0, 0.7146], ["O", "8j", 0.2344, 0.1415, 0.2347]], "relaxed_in": "r²SCAN", "starting_structure": "a calculated one from the Alexandria database"}, "ground_state": {"method": "r²SCAN", "program": "our DFT code", "energy_above_hull_meV_per_atom": 62, "magnetic_order": "none"}, "notes_on_the_results": {"notes": ["Charges from +1 to −1 were calculated, in a supercell of 66 atoms whose images lie 9.5 Å apart. There, at one mean-value k-point, away from Γ, VASP relaxed 13 defect structures with PBEsol, and then, with r²SCAN, the best at each charge that the defect held. A relaxation stops, often at its first step in the second functional, once it is predicted to gain under 4 meV more in the first or 8 meV in the second, and that gain is counted. One that runs out of steps may have up to 50 meV left. The size correction (after Kumagai and Oba) uses a static permittivity of 9.8 to 11.5 by axis. Of three sites it is on the one that is lowest at a charge of +1, by 0.12 and 0.86 eV in PBEsol. Its other charges were started only there, and on another site its levels may differ.", "Aligned by the mean electrostatic potential, HSE06's valence-band top lies 0.76 eV below r²SCAN's, and its conduction-band bottom 0.37 eV above r²SCAN's, whose gap is 5.09 eV with the supercell's settings. Unless it is said below, a deep level stays put while those edges move, so its depth changes by that edge's shift.", "The charges' crossing (+1/−1) lies 5.15 eV above the valence-band top.", "At a charge of +1, it has 1 Si at 1.68 Å, where O had 1 Si at 1.62 Å and 2 La at 2.41 Å (of which 2 La are now 2.63 Å away). At a charge of −1, it has 2 La at 2.28 Å, where O had 1 Si at 1.62 Å and 2 La at 2.41 Å (of which 1 Si is now 2.94 Å away), and lies 0.3 Å off the site, and one Si atom has moved 1.0 Å away from the defect's site. At a charge of 0 the defect has the localised electron. 100% of its orbital is on one La. The La's 5 bonds to O, of 2.30 to 2.43 Å, lengthen by between 0.18 and 0.26 Å, and its bond to F, of 2.63 Å, lengthens by 0.09 Å.", "These energies put the crystal 16 meV per atom above its competing phases of other formulas, which is within the functional's error, so it is taken as level with them, which narrows the chemical potentials' range or fixes them.", "The following capture's numbers are only for information, and aren't settled, since the energy of one of its two charges isn't. At a charge of 0 the defect can capture a hole from the valence-band top, which frees 4.86 eV. The atoms then move, by 5.2 amu^½ Å in mass-weighted distance, and give 1.52 eV to phonons, so the emission peaks at 3.35 eV. Of that relaxation, 0.43 eV is the correction for the cell's size, mostly for the ions' polarisation beyond it. The motion and its forces are only those within the cell. By the forces that set off that motion, the phonons' mean energy is 55 meV, and so the Huang–Rhys factor is 28. That makes the band 0.68 eV wide at half its height in the cold, and 0.77 eV at 300 K. The two states' parabolas cross 1.8 eV up, which is the classical barrier to capture without light. Any error in HSE06's gap passes into these energies.", "Much of the conduction-band bottom lies on La, whose 4f levels r²SCAN misplaces, so the defect's levels are less sure than usual.", "At a charge of 0 the electron settles on La, whose empty 4f levels r²SCAN puts too low, so that charge's energy and levels aren't settled. Whether a charge more negative than 0 is stable isn't known, since that turns on an energy that this method can't give.", "These numbers aren't settled, and are only for information. With the Fermi level at the valence-band top, the formation energy came out at 2.17 eV at a charge of 0 and 7.60 eV at −1. A localised carrier's energy is from an orbital of the distorted cell without it, and moves with its band edge from r²SCAN to HSE06. Counted from the valence-band top, the runs put the level (+1/0) at 4.86 eV and the level (0/−1) at 5.43 eV.", "F₂ and O₂ are taken as no richer than at 1000 K and 1 bar, and all else is at 0 K. With the Fermi level less than 2.69 eV above the valence-band top its energy is below zero, so it would form until it had pushed the Fermi level back.", "Only the nearest neighbours are listed, so longer bonds may be left out. HSE06 often makes so wide a gap too narrow, by a few tenths of an eV or, in the widest, by over 2 eV, so levels may lie further from one edge or both than is given, and one just inside the true gap may be missed. The edges' error also passes into the formation energies of charged states, and of those with a shallow or localised carrier.", "The remaining notes are on the crystal's structure and ground state.", "The crystal lies 62 meV per atom above another structure of this formula, in space group P4_1."], "on_the_method": {"known_error": "Twenty donors' levels were 0.15 eV from measured ones on average, but the seven deeper than 0.1 eV were 0.4 off and the worst 1.4; formation energies were 0.5 eV off for Schottky and Frenkel pairs, nearly all in halides, and a like calculation of neutral oxygen vacancies was 0.8 eV off."}}, "run_times": {"this_property": ["Our DFT code, r²SCAN single point (11 atoms, 75 k-points): 8 s on 4 vCPUs (AMD EPYC).", "Our DFT code, HSE06 single point with band energies (11 atoms, 36 k-points, bands at 3 k-points): 42 s on 16 vCPUs (AMD EPYC).", "Our DFT code, r²SCAN single point with band energies (11 atoms, 135 k-points, bands at 4 k-points): 10 s on 4 vCPUs (AMD EPYC).", "Our DFT code, r²SCAN DFPT Γ-point phonons, permittivity and Born charges with their ground state (11 atoms, 75 k-points, further k-points of its own for the field's response): 17 s on 16 vCPUs (AMD EPYC).", "pydefect, finite-size charge corrections, 16 runs: 2 s each on 4 vCPUs (Intel Xeon), summing to 32 s.", "Its runs, timed or not, include those on the perfect crystal, and any on an element, but not those behind its hull of competing phases."]}}